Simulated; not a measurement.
{"formula": "NiO", "space_group": "Fm-3m", "property": "the elastic constants, and the bulk, shear and Young's moduli", "method": {"name": "small strains, starting from the crystal as relaxed in r²SCAN+U (U = 2.4 eV on Ni)", "program": "our DFT code", "run_in": "r²SCAN+U", "as_run": ["Our DFT code strained the relaxed crystal, in r²SCAN+U."], "in_general": "The cell is strained slightly along each independent direction, its atoms are relaxed, and the elastic constants are read from the stresses, in the ground state's own method and magnetic order. The moduli are Hill's means for a dense polycrystal at 0 K. They say how a perfect crystal gives at first, and nothing of when it yields or breaks. Our DFT code, VASP or ABINIT gives the forces and stresses, and our own scripts fit the constants to them. Outside our DFT code they also relax the atoms, and they correct VASP's stress for its cutoff."}, "notes": ["Our DFT code strained the relaxed crystal, in r²SCAN+U."], "values": {"bulk_modulus_in_GPa": 213, "shear_modulus_in_GPa": 108, "Young's_modulus_in_GPa": 277}, "structure": {"cell": {"a": 4.183}, "sites": [["Ni", "4a", 0, 0, 0], ["O", "4b", 0.5, 0.5, 0.5]], "relaxed_in": "r²SCAN+U (U = 2.4 eV on Ni)", "starting_structure": "a measured one from the Crystallography Open Database"}, "notes_on_the_results": {"notes": ["Elastic constants in GPa (atoms relaxed under strains of about 1%, averaged over magnetic domains): C₁₁ = 395, C₁₂ = 122, C₄₄ = 92.1.", "A polycrystal, by Hill's mean: bulk modulus 213 GPa, shear modulus 108 GPa, Young's modulus 277 GPa, Poisson's ratio 0.28."]}, "run_times": {"this_calculation": ["Our DFT code, r²SCAN+U relaxation in a fixed cell for the elastic constants, 5 runs (4 atoms, 500 k-points, spin-polarised, 1 step): 12 to 43 s each on 4 vCPUs (Intel Xeon), summing to 1.7 min."]}}